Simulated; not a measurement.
{"formula": "LaB3O6", "space_group": "C2/c", "property": "lattice thermal conductivity", "of": {"temperature_K": 600}, "method": {"name": "the phonons' Boltzmann equation with three-phonon, four-phonon and isotope scattering, and wave-like tunnelling between branches, on forces from r²SCAN", "program": "The DFT code, phono3py 4.13 and FourPhonon 1.3, with our own scripts for the force constants", "known_error": "In our test of r²SCAN near 300 K on 44 crystals that are bonded in three dimensions, it lay typically 13% above single crystals' measured values and 50% above polycrystals', and one in ten was off by a factor of 2."}, "notes": ["The conductivity is a mean over directions, for the perfect lattice as it is at 0 K, whether or not that survives to this temperature.", "The force constants were fitted to the forces in 70 randomly displaced supercells, with Born charges found by perturbation theory with r²SCAN.", "The strongest bonds set the cubic forces' share, which says little of a loosely held atom.", "The carriers' medians are weighted by the heat that each mode carries, and that of the free path needn't be the product of the other two. These medians follow whichever modes still carry the heat, so more scattering can raise them.", "The carriers' speed along a direction is only its part that way, and the figures that name no direction are of the mean.", "Branches are counted from the lowest at each wavevector.", "The phonons' mesh has 350 wavevectors, and a listed mode's share of the heat is that of all its equivalent wavevectors together. The modes nearest Γ also stand for the longer waves that the mesh misses, so their shares, and those of the lowest frequencies, depend on the mesh. The four-phonon rates are sampled at random, so the lifetime and share of a mode that is scattered mostly that way can be far off.", "Tunnelling between branches is in the conductivity, and is left out of the shares of the heat and of the medians.", "The grains' walls are taken to scatter every phonon. The values by axis within one grain have the bulk crystal's tunnelling.", "An element's sites are numbered in the order in which the structure lists them.", "Wavevectors q are in the reciprocal axes of the conventional cell.", "The remaining notes are on the crystal's structure and ground state.", "The gap in r²SCAN is typically 20 to 30% too narrow, by our tests."], "values": {"conductivity_W_per_m_K": 3.3, "conductivity_by_axis_W_per_m_K": {"a": 4.3, "b": 1.9, "c": 1.7}, "principal_conductivities_W_per_m_K": [1.7, 1.9, 6.5], "isotopically_pure_conductivity_W_per_m_K": 3.4, "conductivity_in_100_nm_grains_W_per_m_K": 3.1, "conductivity_by_axis_within_one_100_nm_grain_W_per_m_K": {"a": 3.9, "b": 1.7, "c": 1.5}, "frequency_below_which_heat_is_carried_in_100_nm_grains_cm-1": {"50%": 167, "90%": 820}, "percent_of_heat_by_the_lowest_three_branches_in_100_nm_grains": 43, "lattice_thermal_diffusivity_mm2_per_s": 1.0, "isochoric_heat_capacity_MJ_per_m3_K": 3.2, "heat_carriers": {"median_free_path_nm": 2.4, "median_speed_km_per_s": 3.5, "median_lifetime_ps": 1.2, "percent_of_heat_capacity_that_carries_half_the_heat": 4.0}, "heat_carriers_along_the_best_direction": {"median_speed_km_per_s": 3.2, "median_lifetime_ps": 0.57, "percent_of_heat_capacity_that_carries_half_the_heat": 5.3}, "heat_carriers_along_the_worst_direction": {"median_speed_km_per_s": 2.4, "median_lifetime_ps": 2.6, "percent_of_heat_capacity_that_carries_half_the_heat": 0.43}, "frequency_below_which_heat_is_carried_cm-1": {"50%": 118, "90%": 771}, "percent_of_heat_by_frequency_cm-1": {"0 to 100": 47, "100 to 200": 10, "200 to 300": 7, "300 to 400": 4, "400 to 500": 6, "500 to 600": 4, "600 to 700": 9, "700 to 800": 3, "800 to 900": 5, "over 900": 5}, "percent_of_heat_by_branch": {"1": 15, "2": 21, "3": 12, "4": 2, "5": 2, "6": 1, "7 to 60": 48}, "modes_that_carry_the_most_heat": [{"branch": 2, "at": "q = (1/5, 0, −1/7)", "equivalent_wavevectors": 2, "frequency_cm-1": 28, "speed_km_per_s": 4.7, "lifetime_ps": 16, "percent_of_heat": 2.6}, {"branch": 3, "at": "q = (0, 0, 1/7)", "equivalent_wavevectors": 2, "frequency_cm-1": 64, "speed_km_per_s": 7.0, "lifetime_ps": 5.7, "percent_of_heat": 2.2}, {"branch": 2, "at": "q = (1/5, 1/5, 0)", "equivalent_wavevectors": 4, "frequency_cm-1": 48, "speed_km_per_s": 3.7, "lifetime_ps": 11, "percent_of_heat": 2.0}, {"branch": 2, "at": "q = (0, 0, 1/7)", "equivalent_wavevectors": 2, "frequency_cm-1": 40, "speed_km_per_s": 4.8, "lifetime_ps": 10, "percent_of_heat": 1.9}, {"branch": 3, "at": "q = (1/5, 0, 0)", "equivalent_wavevectors": 2, "frequency_cm-1": 70, "speed_km_per_s": 7.4, "lifetime_ps": 3.8, "percent_of_heat": 1.6}, {"branch": 3, "at": "q = (1/5, 0, −1/7)", "equivalent_wavevectors": 2, "frequency_cm-1": 46, "speed_km_per_s": 5.7, "lifetime_ps": 5.5, "percent_of_heat": 1.3}, {"branch": 2, "at": "q = (1/5, 1/5, −1/7)", "equivalent_wavevectors": 4, "frequency_cm-1": 50, "speed_km_per_s": 4.4, "lifetime_ps": 4.6, "percent_of_heat": 1.2}, {"branch": 2, "at": "q = (0, 1/5, 1/7)", "equivalent_wavevectors": 4, "frequency_cm-1": 46, "speed_km_per_s": 3.7, "lifetime_ps": 6.2, "percent_of_heat": 1.2}], "heat_capacity_weighted_anharmonic_linewidth_percent_of_frequency": 3.8, "that_linewidth_without_four_phonon_scattering_percent": 2.5, "cubic_forces_at_classical_thermal_displacements_percent_of_harmonic": 17, "four_phonon_percent_of_heat_carrying_phonons_scattering": 21, "tunnelling_percent_of_conductivity": 21}, "structure": {"cell": {"a": 9.943, "b": 8.177, "c": 6.515, "beta": 127.09}, "sites": [["La", "4e", 0, 0.1994, 0.25], ["B", "4e", 0, 0.7784, 0.25], ["B", "8f", 0.2264, 0.4304, 0.08], ["O", "8f", 0.1029, 0.3123, 0.9893], ["O", "8f", 0.1062, 0.1142, 0.7163], ["O", "8f", 0.2012, 0.4162, 0.4957]], "relaxed_in": "r²SCAN", "starting_structure": "a measured one from the Crystallography Open Database"}, "ground_state": {"method": "r²SCAN", "program": "dft", "energy_above_hull_meV_per_atom": 7, "magnetic_order": "none"}, "notes_on_the_results": {"notes": ["The direction of the lowest principal value lies 6° from c.", "The conductivity would be 26% higher without four-phonon scattering, and unchanged in the relaxation-time approximation.", "Our own correction for the longest sound waves, which phono3py's mesh samples poorly, gives 8% of the conductivity.", "Tunnelling isn't calculated again for the mean values without four-phonon scattering, with one isotope of each element and in grains, but is held at 0.72 W/(m K).", "By the fitted force constants, the lowest optical mode at Γ is 105 cm⁻¹, moving the atoms mostly along c, with 82% of its kinetic energy on La and 15% on O; and the lowest mode of the waves that double the cell, at the zone-boundary point q = (1, 0, 0), is 64 cm⁻¹, with 48% of its kinetic energy on O (20% on O3 and 17% on O2) and 48% on La.", "A separate calculation of its harmonic spectrum, by frozen waves, found no imaginary mode at its own wavevectors."]}, "run_times": {"this_property": ["Drawing of randomly displaced supercells: 2 s on 4 vCPUs (AMD EPYC).", "r²SCAN single point, 68 runs: from 6 s (60 atoms, 2×2×2 k-mesh) to 21 s (100 atoms, 2×2×2 k-mesh) on 16 vCPUs, summing to 13 min.", "r²SCAN single point, 6 runs (60 atoms, 4 k-points): 14 to 20 s each on 4 vCPUs (AMD EPYC), summing to 1.7 min.", "r²SCAN DFPT permittivity and Born charges with their ground state (20 atoms, 48 k-points, further k-points of its own for the field's response): 9 s on 16 vCPUs (AMD EPYC).", "phono3py and FourPhonon, phonon Boltzmann transport with three-phonon scattering and randomly sampled four-phonon processes, after a fit of force constants to given forces (20 atoms, 350 three-phonon q-points): 4.8 min on 16 vCPUs (AMD EPYC).", "Together these used 5.0 vCPU-hours."]}}